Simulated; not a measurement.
{"formula": "C22H26Cd2N8O18", "space_group": "P-1", "property": "Bader charges", "method": {"name": "r²SCAN+rVV10, with Bader's analysis of the density", "program": "our DFT code", "known_error": "In our tests on over 100 crystals, our DFT code's and VASP's mean charges of an element differed by 0.01 e in the median, and by about 0.3 e at most, in perchlorates, where our DFT code's match a calculation with all the electrons."}, "notes": ["Sites are numbered by element in the order of the structure's list, and are given only where an element's atoms differ by 0.05 e or more.", "A Bader charge is not an oxidation state: in a salt it's usually smaller, and in an alloy it also counts how the atoms share the space.", "Our own script averages the atoms' charges, and gives any maximum of the density on a bond between two like atoms of a non-metal or metalloid to those atoms.", "The remaining notes are on the crystal's structure and ground state.", "The gap in r²SCAN+rVV10 is typically 20 to 30% too narrow, by our tests."], "values": {"mean_charges_e": {"Cd": 1.39, "C": 0.57, "O": -1.09, "N": -0.65, "H": 0.37}, "charges_of_unlike_sites_e": {"C1": 1.74, "C2": -0.02, "C3": 1.72, "C4": 0.01, "C5": 0.0, "C6": 0.02, "C7": 0.02, "C8": 1.08, "C9": 0.22, "C10": 1.07, "C11": 0.37, "O1": -1.27, "O2": -1.25, "O3": -1.25, "O4": -1.26, "O5": -1.25, "O6": -1.28, "O7": -0.51, "O8": -0.48, "O9": -1.22, "N1": -0.82, "N2": -0.8, "N3": 0.37, "N4": -1.36, "H1": 0.12, "H2": 0.64, "H3": 0.63, "H4": 0.2, "H5": 0.63, "H6": 0.14, "H7": 0.65, "H8": 0.14, "H9": 0.1, "H10": 0.61, "H11": 0.07, "H12": 0.62, "H13": 0.21}, "mean_basin_volumes_Å3": {"Cd": 15.1, "C": 8.6, "O": 17.3, "N": 11.3, "H": 4.0}}, "structure": {"cell": {"a": 7.951, "b": 9.981, "c": 10.488, "alpha": 115.3, "beta": 96.28, "gamma": 91.24}, "sites": [["Cd", "2i", 0.0346, 0.0865, 0.2957], ["C", "2i", 0.1035, 0.7917, 0.2007], ["C", "2i", 0.1243, 0.5409, 0.1988], ["C", "2i", 0.1444, 0.297, 0.2108], ["C", "2i", 0.156, 0.6362, 0.1375], ["C", "2i", 0.1786, 0.3974, 0.1428], ["C", "2i", 0.2363, 0.5869, 0.0155], ["C", "2i", 0.2604, 0.3472, 0.022], ["C", "2i", 0.2539, 0.6954, 0.5884], ["C", "2i", 0.2845, 0.4423, 0.9593], ["C", "2i", 0.4236, 0.7874, 0.4937], ["C", "2i", 0.4689, 0.4199, 0.4499], ["O", "2i", 0.0234, 0.1791, 0.7327], ["O", "2i", 0.0661, 0.3425, 0.3167], ["O", "2i", 0.1895, 0.8876, 0.1813], ["O", "2i", 0.1799, 0.9513, 0.8849], ["O", "2i", 0.193, 0.1224, 0.5049], ["O", "2i", 0.1979, 0.1673, 0.1585], ["O", "2i", 0.3584, 0.4597, 0.7594], ["O", "2i", 0.4264, 0.2668, 0.7923], ["O", "2i", 0.5009, 0.025, 0.1722], ["N", "2i", 0.1809, 0.804, 0.5709], ["N", "2i", 0.2885, 0.8626, 0.5109], ["N", "2i", 0.3618, 0.3854, 0.8277], ["N", "2i", 0.4067, 0.681, 0.5408], ["H", "2i", 0.0578, 0.578, 0.2915], ["H", "2i", 0.1258, 0.1583, 0.5842], ["H", "2i", 0.1748, 0.0259, 0.982], ["H", "2i", 0.2006, 0.6284, 0.6341], ["H", "2i", 0.2312, 0.0265, 0.5011], ["H", "2i", 0.2597, 0.66, 0.9662], ["H", "2i", 0.2965, 0.9627, 0.8655], ["H", "2i", 0.3005, 0.2356, 0.9749], ["H", "2i", 0.3505, 0.3879, 0.4764], ["H", "2i", 0.4121, 0.0833, 0.156], ["H", "2i", 0.4491, 0.4072, 0.3406], ["H", "2i", 0.4371, 0.9445, 0.178], ["H", "2i", 0.4656, 0.1956, 0.55]], "relaxed_in": "r²SCAN+rVV10", "starting_structure": "a measured one from the Crystallography Open Database"}, "ground_state": {"method": "r²SCAN+rVV10", "program": "our DFT code", "energy_above_hull_meV_per_atom": 262, "magnetic_order": "none"}, "notes_on_the_results": {"notes": ["The basins leave out 3% of the cell, where the density is under 0.001 electrons per bohr³."]}, "run_times": {"this_property": ["Our DFT code, r²SCAN+rVV10 single point with Bader charges (76 atoms, 60 k-points): 55 s on 16 vCPUs (AMD EPYC)."]}}